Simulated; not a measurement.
{"formula": "Sr3Cu2Ge3", "space_group": "Cmcm", "property": "orbital make-up of the electronic states", "method": {"name": "r²SCAN, with Löwdin's projections of the states", "program": "our DFT code", "known_error": "In our tests on 61 crystals, our DFT code and VASP agreed within 0.05 eV on a centre and 1 point on a share nine times in ten, but another choice of orbitals often changes a share by 10 to 60% of itself, and typically moves a centre by 0.1 eV, or by 0.3 for an early metal's d and 0.7 for a metal's p."}, "notes": ["Our DFT code projects the states on free atoms' orbitals, made orthogonal by Löwdin's method, and our own script averages over energy, so counts and shares are approximate.", "A shell's centre is the mean energy of the middle 80% of its filled states, over all its element's atoms, and its marks are the means around their 10% and 90% points. Its count includes its share of the bonds, so a formally empty shell has one too.", "Energies are from the Fermi level, and states are counted down to −12 eV, or −17 for Ge 4s and Ge 4p. A shell may have gaps between its marks, so its centre is a mean and needn't be a level. Weight in a distant band can pull a mark far out, and the centre too.", "Densities of states are of both spins, and are converged to about 5%, except beside narrow peaks and in dips. Those at the Fermi level are averaged over about 0.1 eV, so beside a steep edge they take in its tail.", "The rest of the states lies in shells that aren't named, such as most elements' outer s, or in no orbital, as between the atoms. Most metals' empty p shells aren't projected on, so their neighbours' counts and shares take in part of that weight.", "The empty d shell of Sr is projected on for the shares, and not for the counts.", "The d shell of Sr is wide enough to take in part of the neighbours' states, so its weight at the Fermi level can be too high."], "values": {"filled_shells": {"Cu 3d": {"electrons_per_atom": 9.8, "centre_eV": -2.92, "lower_mark_eV": -3.4, "upper_mark_eV": -2.2}, "Ge 4s": {"electrons_per_atom": 1.6, "centre_eV": -8.12, "lower_mark_eV": -9.8, "upper_mark_eV": -4.3}, "Ge 4p": {"electrons_per_atom": 3.7, "centre_eV": -1.87, "lower_mark_eV": -4.3, "upper_mark_eV": -0.3}}, "states_at_the_fermi_level_per_eV_per_atom": 0.55, "mean_states_per_eV_per_atom_in_ranges_from_the_fermi_level": {"−1.5 to 0 eV": 0.65, "−0.3 to 0 eV": 0.59, "0 to 0.3 eV": 0.43, "0 to 1.5 eV": 0.35}, "shares_at_the_fermi_level_percent": {"Ge 4p": 53, "Sr 4d": 32, "Cu 3d": 7, "Ge 4s": 1, "the rest": 7}, "states_at_the_fermi_level_per_eV_per_atom_of_its_element": {"Sr 4d": 0.46, "Cu 3d": 0.16, "Ge 4s": 0.013, "Ge 4p": 0.77}}, "structure": {"cell": {"a": 4.243, "b": 11.557, "c": 16.06}, "sites": [["Sr", "4c", 0, 0.0532, 0.25], ["Sr", "8f", 0, 0.3484, 0.0945], ["Cu", "8f", 0, 0.3623, 0.6195], ["Ge", "4c", 0, 0.7616, 0.25], ["Ge", "8f", 0, 0.0738, 0.0551]], "relaxed_in": "r²SCAN", "starting_structure": "a calculated one from the Alexandria database"}, "ground_state": {"method": "r²SCAN", "program": "our DFT code", "energy_above_hull_meV_per_atom": 38, "magnetic_order": "none"}, "notes_on_the_results": {"notes": ["Within 1.5 eV of the Fermi level the density of states, per eV and atom and averaged over about 0.1 eV, is highest (0.88) at −0.70 eV. It stays above half of that from −1.63 to +0.13 eV, which reaches beyond those 1.5 eV. Within 1.5 eV of the Fermi level it is lowest (0.11) at +0.70 eV."]}, "run_times": {"this_property": ["Our DFT code, r²SCAN single point with density of states, 2 runs (16 atoms, 243 k-points, 1,156-point k-mesh for the density of states): 64 to 71 s each on 16 vCPUs (AMD EPYC).", "Of these, the runs added for the analysis of the shells (methods run: r²SCAN) used 17 vCPU-minutes.", "Of these, the runs added for the analysis of the Fermi level (methods run: r²SCAN) used 19 vCPU-minutes.", "A calculation may also rest on runs that weren't added for it."]}}